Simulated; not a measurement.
{"formula": "ScNi5Al2", "space_group": "I4/mmm", "property": "optical response and colour of a metal", "method": {"name": "r²SCAN", "program": "dft", "known_error": "In our tests on 21 metals, its reflectance near 633 nm missed the measured one by 4 percentage points in the median, but by 19 to 28 in copper, TiN and AuAl₂, and in an earlier test by 38 in VN."}, "notes": ["The spectrum is that of independent particles, without local fields or spin–orbit coupling. The free electrons' damping isn't calculated, but taken as 0.1 eV. The transitions between bands are smeared by 0.1 eV, and their lifetimes, which would smooth peaks and dips, are left out.", "A reflectance is a flat surface's at normal incidence, and the colour is that of its mirror reflection in daylight. They and ε are means over polarisations. The film is free-standing and has that mean ε, and the sunlight is AM1.5G. The sphere is far smaller than the wavelength, and a value for a range is a mean over photon energy. The dip is the lowest clear local minimum from 390 to 750 nm, and its place is only rough.", "The lowest plasmon is taken as the first energy at which ε₁ rises through zero with an ε₂ under 2, or under 5 if that zero is sharp. The strongest peak of energy loss can lie far higher. Over 8 eV ε₁ often grazes zero, so the plasmon can be many eV wide, and another zero could have counted. Its energy hasn't been tested against measurement."], "values": {"unscreened_plasma_energy_of_free_electrons_eV": 3.46, "least_unscreened_plasma_energy_over_polarisations_eV": 3.25, "polarisation_of_plasmon_and_onset": "none, as they are those of the mean ε", "lowest_plasmon_eV": 16.72, "interband_onset_eV": null, "reflectance_percent": {"450 nm": 52, "550 nm": 59, "633 nm": 58, "650 nm": 58}, "permittivity_at_633_nm": {"ε1": 0.51, "ε2": 27}, "dip_in_reflectance": {"wavelength_nm": 720, "reflectance_percent": 54}, "interband_ε2": {"0.5 eV": 51, "0.75 eV": 32, "1 eV": 35, "1.25 eV": 36, "1.5 eV": 28, "2 eV": 27, "3 eV": 14, "5 eV": 13}, "colour_CIELAB": {"L*": 81, "a*": -2, "b*": 5, "C*": 5}, "sunlight_absorbed_by_an_opaque_piece_percent": 42, "daylight_through_a_10_nm_film_percent": 19, "width_of_hyperbolic_range_eV": 0.0, "absorption_of_a_small_sphere_in_water_um2_per_um3": {"400 to 700 nm": 14, "700 to 1350 nm": 4.4}, "mean_interband_ε2_from_800_to_2500_nm": 35}, "structure": {"cell": {"a": 3.794, "c": 13.463}, "sites": [["Sc", "2a", 0, 0, 0], ["Ni", "2b", 0, 0, 0.5], ["Ni", "8g", 0, 0.5, 0.1358], ["Al", "4e", 0, 0, 0.2519]], "relaxed_in": "r²SCAN", "starting_structure": "a guess, made by putting other elements into a structure that a learned potential had relaxed, and scaling its cell"}, "ground_state": {"method": "r²SCAN", "program": "dft", "energy_above_hull_meV_per_atom": 21, "magnetic_order": "none"}, "notes_on_the_results": {"notes": ["The free electrons' plasma energy is 3.46 eV (3.6 across c and 3.2 along c). The mean ε₁ first rises through zero at 0.71 eV, but with an ε₂ of 38 that is too damped to count as a plasmon. The lowest zero that is sharp, or has little loss, is the plasmon at 16.72 eV.", "Up to 8 eV, the mean ε₂ of the transitions between bands has local peaks of 40 at 1.1 eV and 14 at 4.9 eV. It is already over 1 at 0.3 eV, the lowest energy that is looked at, so no onset is given. A clear window, in which it stays under 1 just above the plasmon, is looked for only where the plasmon lies under 5 eV.", "At 633 nm, by axis, ε is 5.8 + 24i across c and −10 + 34i along c. Depending on the polarisation, it reflects 54% across c and 67% along c, a contrast of 13 points.", "The absorption of a small sphere of it in water has no strong, clear peak between 0.5 and 5 eV, but rises to 44 μm² per μm³ by 5 eV. The sphere's plasmon needs ε₁ near −3.5 and a small ε₂.", "From 1.62 eV to 2.34 eV, ε₁ is negative for one polarisation and positive for another, and that is the widest of several such stretches. But to count as hyperbolic it has to be larger in size than ε₂ in both, and no such range is 0.05 eV wide. Within that stretch it comes nearest at 1.94 eV, where ε is 6.2 + 24i across c and −9.2 + 35i along c."]}, "run_times": {"this_property": ["r²SCAN single point with independent-particle optics (8 atoms, 800 k-points, 400-point k-mesh for the optics, 117 bands, k·p interpolation between the k-points): 80 s on 4 vCPUs (AMD EPYC)."]}}